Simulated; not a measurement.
{"formula": "EuIrGe3", "space_group": "I4mm", "property": "relaxed structure and ground state", "method": {"name": "PBEsol", "program": "dft", "in_general": "The crystal is relaxed with density functional theory in a plane-wave PAW code, using PBEsol, a GGA functional, with spin. DFT starts from a learned potential's guess (PET-MAD or PET-OMat) where that lies near the starting structure, and from the starting structure too where the guess goes far. A few collinear magnetic orders are tried wherever a moment survives, and the relaxation keeps the starting symmetry unless such an order lowers it. All this is at 0 K, for perfectly ordered crystals, without zero-point energy, spin–orbit coupling, a Hubbard U or long-range dispersion forces.", "caveats": ["PBEsol puts Eu's filled 4f levels too high, which narrows the gap of a compound of divalent Eu or closes it, and its volume can be 10% too small."]}, "notes": ["PBEsol puts Eu's filled 4f levels too high, which narrows the gap of a compound of divalent Eu or closes it, and its volume can be 10% too small."], "structure": {"cell": {"a": 4.385, "c": 10.011}, "sites": [["Eu", "2a", 0, 0, 0], ["Ir", "2a", 0, 0, 0.346], ["Ge", "2a", 0, 0, 0.5829], ["Ge", "4b", 0, 0.5, 0.2401]], "relaxed_in": "PBEsol", "starting_structure": "a calculated one from the Materials Project", "before_relaxation": {"space_group": "I4mm", "cell": {"a": 4.472, "c": 10.135}, "sites": [["Eu", "2a", 0, 0, 0], ["Ir", "2a", 0, 0, 0.3474], ["Ge", "2a", 0, 0, 0.584], ["Ge", "4b", 0, 0.5, 0.2447]]}}, "values": {"volume_Å3_per_atom": 19.25, "density_g_per_cm3": 9.7, "formation_energy_eV_per_atom": -0.663, "band_gap_eV": 0.0, "magnetic_order": "antiferromagnetic", "net_spin_moment_μB_per_formula_unit": 0.0, "largest_atomic_spin_moment_μB": 6.67}, "notes_on_the_results": {"notes": ["Relaxed EuIrGe₃: space group I4mm, 5 atoms in the primitive cell, 19.25 Å³ per atom, 9.70 g/cm³", "Neighbours: Eu has 12 Ge (4 at 3.21, 4 at 3.25 and 4 at 3.40 Å) and 5 Ir at 3.46 Å. Ir has 5 Ge (1 at 2.37 and 4 at 2.44 Å) and 5 Eu at 3.46 Å. Ge1 has 1 Ir at 2.37 Å, 4 Ge at 2.70 Å and 4 Eu at 3.21 Å. Ge2 has 2 Ir at 2.44 Å (128° apart), 2 Ge at 2.70 Å and 4 Eu (2 at 3.25 and 2 at 3.40 Å) [4 more Ge at 3.10 Å].", "Formation energy: −0.663 eV per atom, from bcc Eu (space group Im-3m, antiferromagnetic in PBEsol), fcc Ir (space group Fm-3m) and Ge (space group Fd-3m).", "Magnetism: antiferromagnetic, with no net moment. Spins are opposed in half of the Eu–Eu pairs at 4.38 Å and in half at 5.89 Å. The spins form alternating (101) layers, 4.0 Å apart. The moments within atomic spheres, whose radii are about 0.4 of each atom's shortest bond and so grow with it, are Eu ±6.67 μB.", "This is the lowest state found from four collinear starts. On the structure relaxed from parallel spins, rougher runs with fewer k-points give the states these energies in meV per Eu, by the share of Eu–Eu pairs that are opposed: this order (half at 4.38 Å and half at 5.89 Å), −6.4; none at 4.38 Å and all at 5.89 Å, −6.2; all at 4.38 Å and half at 5.89 Å, −5.8; parallel, 0. With the full k-points, and relaxed only where that promised a gain, this state lies 8.1 meV per Eu below parallel spins. Relaxing this order promised next to no gain, so its structure is the one to which the parallel start relaxed.", "Band gap (PBEsol): none, so it is a metal. The density of states at the Fermi level, averaged over about 0.1 eV, is 0.52 per eV per atom."]}, "run_times": {"this_calculation": ["PBEsol single point, 10 runs (spin-polarised): from 8 s (5 atoms, 5×5×5 k-mesh) to 42 s (10 atoms, 256 k-points, light settings) on 4 vCPUs (Intel Xeon), summing to 3.0 min.", "PBEsol single point (10 atoms, 512 k-points, spin-polarised): 34 s on 16 vCPUs (Intel Xeon).", "PBEsol relaxation (5 atoms, 400 k-points, spin-polarised, 6 steps): 22 s on 4 vCPUs (Intel Xeon).", "PBEsol single point with band energies (10 atoms, 512 k-points, bands at 314 k-points, spin-polarised): 1.8 min on 16 vCPUs (Intel Xeon).", "Together these used 52 vCPU-minutes."]}}